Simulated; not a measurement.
{"formula": "BaRuSb2", "space_group": "Cmcm", "property": "plasma frequency and Fermi velocity", "method": {"name": "r²SCAN+rVV10", "program": "The DFT code and BoltzTraP2 26.3.1", "known_error": "In our tests on 28 metals, its plasma frequencies missed the measured ones by 13% in the median and were mostly too high, most of all in the magnets Fe and FeSn, at 1.7 and 2.6 times the measured."}, "notes": ["BoltzTraP2 interpolated the bands from 429 irreducible k-points. The sums over the Fermi surface are at 300 K, without spin–orbit coupling. The plasma frequency is Drude's, unscreened. All electrons are taken to have one mean free path λ, which isn't calculated. Correlations that make electrons heavier are left out."], "values": {"plasma_frequency_eV": 3.63, "rms_fermi_velocity_1e5_m_per_s": 4.85, "resistivity_times_mean_free_path_1e-16_ohm_m2": 19.0, "lowest_plasma_frequency_eV": 2.94, "highest_plasma_frequency_eV": 4.2, "resistivity_times_mean_free_path_along_best_axis_1e-16_ohm_m2": 15.3, "resistivity_times_mean_free_path_along_worst_axis_1e-16_ohm_m2": 27.5}, "structure": {"cell": {"a": 4.818, "b": 18.463, "c": 4.872}, "sites": [["Ba", "4c", 0, 0.1061, 0.25], ["Ru", "4c", 0, 0.3124, 0.25], ["Sb", "4c", 0, 0.45, 0.25], ["Sb", "4c", 0, 0.7486, 0.25]], "relaxed_in": "r²SCAN+rVV10", "starting_structure": "a calculated one from the Alexandria database"}, "ground_state": {"method": "r²SCAN+rVV10", "program": "dft", "energy_above_hull_meV_per_atom": 86, "magnetic_order": "none"}, "notes_on_the_results": {"notes": ["The plasma frequency is 4.20 eV along a, 3.65 along c and 2.94 along b, with a root mean square of 3.63. On their own k-mesh, these sums have 0.58 states per eV and atom at the Fermi level.", "The resistivity times λ is 15.3 × 10⁻¹⁶ Ω m² along a, 17.9 along c and 27.5 along b, with a harmonic mean of 19.0."]}, "run_times": {"this_property": ["r²SCAN+rVV10 single point with band energies, 5 runs (8 atoms, 216 k-points): from 9 s (bands at 79 k-points) to 21 s (bands at 320 k-points) on 16 vCPUs, summing to 73 s.", "BoltzTraP2, band interpolation and Boltzmann transport, 3 runs (8 atoms, 5 bands): from 3 s (79 irreducible k-points) to 6 s (190 irreducible k-points) on 4 vCPUs (Intel Xeon), summing to 13 s.", "Together these used 20 vCPU-minutes."]}}